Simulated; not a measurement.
{"formula": "Ba3Ga2Sb4", "space_group": "C2/m", "property": "band gap", "method": {"name": "HSE06, without phonons or spin–orbit coupling, but for the values that name the coupling", "program": "dft", "known_error": "In our tests HSE06 closed several narrow gaps, of up to 0.3 eV, and an optical one of 0.75 eV. A zero can also be false where the real crystal has a lower symmetry."}, "values": {"band_gap_eV": 0.0, "band_gap_with_spin_orbit_eV": 0.0}, "structure": {"cell": {"a": 17.307, "b": 4.67, "c": 8.13, "beta": 109.77}, "sites": [["Ba", "2a", 0, 0, 0], ["Ba", "4i", 0.1347, 0, 0.5574], ["Ga", "4i", 0.333, 0, 0.0226], ["Sb", "4i", 0.2137, 0, 0.1832], ["Sb", "4i", 0.4773, 0, 0.2921]], "relaxed_in": "r²SCAN+rVV10", "starting_structure": "a calculated one from the Open Quantum Materials Database"}, "ground_state": {"method": "r²SCAN+rVV10", "program": "dft", "energy_above_hull_meV_per_atom": 51, "band_gap_eV": 0.0, "band_gap_with_spin_orbit_eV": 0.0, "magnetic_order": "none"}, "notes_on_the_results": {"notes": ["The valence and conduction bands overlap, by at least 0.47 eV.", "When HSE06 is made self-consistent with spin–orbit coupling, any gap is still under 0.05 eV."]}, "run_times": {"this_property": ["HSE06 single point with band energies (9 atoms, 72 k-points, bands at 11 k-points): 6.5 min on 16 vCPUs (AMD EPYC).", "HSE06+SOC single point with band energies (9 atoms, 72 k-points, bands at 3 k-points): 60 min on 32 vCPUs (AMD EPYC).", "Together these used 34 vCPU-hours."]}}